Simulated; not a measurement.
{"formula": "NbV5Mo4", "space_group": "P4/mmm", "property": "plasma frequency and Fermi velocity", "method": {"name": "r²SCAN", "program": "The DFT code and BoltzTraP2 26.3.1", "known_error": "In our tests on 28 metals, its plasma frequencies missed the measured ones by 13% in the median and were mostly too high, most of all in the magnets Fe and FeSn, at 1.7 and 2.6 times the measured."}, "notes": ["BoltzTraP2 interpolated the bands from 2277 irreducible k-points. The sums over the Fermi surface are at 300 K, without spin–orbit coupling. The plasma frequency is Drude's, unscreened. All electrons are taken to have one mean free path λ, which isn't calculated. Correlations that make electrons heavier are left out."], "values": {"plasma_frequency_eV": 6.29, "rms_fermi_velocity_1e5_m_per_s": 4.9, "resistivity_times_mean_free_path_1e-16_ohm_m2": 6.8, "lowest_plasma_frequency_eV": 5.07, "highest_plasma_frequency_eV": 6.82, "resistivity_times_mean_free_path_along_best_axis_1e-16_ohm_m2": 5.73, "resistivity_times_mean_free_path_along_worst_axis_1e-16_ohm_m2": 10.8}, "structure": {"cell": {"a": 3.069, "c": 15.462}, "sites": [["Nb", "1a", 0, 0, 0], ["V", "1d", 0.5, 0.5, 0.5], ["V", "2h", 0.5, 0.5, 0.1081], ["V", "2h", 0.5, 0.5, 0.3034], ["Mo", "2g", 0, 0, 0.2031], ["Mo", "2g", 0, 0, 0.4014]], "relaxed_in": "r²SCAN", "starting_structure": "a calculated one from the Alexandria database"}, "ground_state": {"method": "r²SCAN", "program": "dft", "energy_above_hull_meV_per_atom": 28, "magnetic_order": "none"}, "notes_on_the_results": {"notes": ["The plasma frequency is 6.82 eV in the ab plane and 5.07 along c, with a root mean square of 6.29. On their own k-mesh, these sums have 0.92 states per eV and atom at the Fermi level.", "The resistivity times λ is 5.73 × 10⁻¹⁶ Ω m² in the ab plane and 10.8 along c, with a harmonic mean of 6.80."]}, "run_times": {"this_property": ["r²SCAN single point with band energies (10 atoms, 324 k-points, bands at 63 k-points): 18 s on 4 vCPUs (AMD EPYC).", "r²SCAN single point with band energies, 9 runs (10 atoms, 324 k-points): from 8 s (bands at 144 k-points) to 25 s (bands at 1,139 k-points) on 16 vCPUs (AMD EPYC), summing to 2.3 min.", "BoltzTraP2, band interpolation and Boltzmann transport, 5 runs (10 atoms, 15 bands): from 7 s (63 irreducible k-points) to 59 s (2,277 irreducible k-points) on 4 vCPUs (AMD EPYC), summing to 95 s.", "Together these used 45 vCPU-minutes."]}}